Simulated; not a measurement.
{"formula": "Sr2SnGe2", "space_group": "Cmmm", "property": "relaxed structure and formation energy", "method": {"name": "r²SCAN", "program": "our DFT code", "known_error": "On alloys and other crystals with few anions or none in our tests, it missed measured formation enthalpies by 0.05 eV per atom and volumes by 1.5% on average. Its competing phases and elements may have used any of our builds. Put on one zero, their energies agreed within 0.13 meV per atom in nine of ten, but about one magnetic run in fifty ended in another state."}, "notes": ["A learned potential took the relaxation's first steps, and DFT finished it. No distortion of lower symmetry was looked for, except any that an order of spins or orbitals brings, so the crystal may be unstable against one.", "The values with spin–orbit coupling rest on a further run, with no atom moved. All the others leave it out.", "The hull is built from a list of measured and predicted phases of these elements, in the same method. Most of those were relaxed by a learned potential and then loosely by DFT, which in a few left the potential's cell as it was.", "The states at the Fermi level are averaged over about 0.1 eV.", "The formation energy is relative to fcc Sr (ferromagnetic in r²SCAN, unlike the real metal; the moments lower that metal by about 8 meV per Sr atom), grey Sn and diamond Ge.", "r²SCAN puts grey tin, the reference for Sn, about 0.1 eV per atom too far below white tin, the metal (against the real difference in Mehl et al., arXiv:2010.07168). So a metal's formation energy can be about 0.1 eV too high for each Sn atom, as our fit to measured intermetallics also finds, with a wide scatter. That changes its energy above the hull only where elemental Sn is a competing phase."], "caution": "Some of these results are doubtful; see the notes after them.", "values": {"formation_energy_eV_per_atom": -0.626, "energy_above_hull_meV_per_atom": 36, "cohesive_energy_eV_per_atom": 3.55, "band_gap_eV": 0.0, "states_at_fermi_level_per_eV_per_atom": 0.29, "unenhanced_sommerfeld_coefficient_mJ_per_K2_per_mol_of_atoms": 0.69, "density_g_per_cm3": 5.17, "volume_Å3_per_atom": 28.23, "magnetic_order": "none", "formation_energy_with_spin_orbit_eV_per_atom": -0.627, "band_gap_with_spin_orbit_eV": 0.0, "states_at_fermi_level_with_spin_orbit_per_eV_per_atom": 0.29, "dimensions_of_bonding": 3, "is_polar": false, "nearest_neighbours_Å": {"Ge–Ge": 2.51, "Sn–Ge": 3.0, "Sr–Ge": 3.27}, "neighbours": {"Sr": "6 Ge (4 at 3.27 and 2 at 3.48 Å), 4 Sn at 3.64 Å and 3 Sr (1 at 3.85 and 2 at 4.02 Å)", "Sn": "2 Ge at 3.00 Å (180° apart) and 8 Sr at 3.64 Å", "Ge": "2 Ge at 2.51 Å (107° apart), 1 Sn at 3.00 Å and 6 Sr (4 at 3.27 and 2 at 3.48 Å)"}, "lowest_mixture_of_other_formulas": [{"formula": "SrGe2", "space_group": "P-3m1", "share_of_atoms": 0.6, "formation_energy_eV_per_atom": -0.572, "structure_is_from": "the Materials Project"}, {"formula": "SrSn", "space_group": "Cmcm", "share_of_atoms": 0.4, "formation_energy_eV_per_atom": -0.795, "structure_is_from": "the Materials Project"}], "energy_above_that_mixture_meV_per_atom": 36}, "structure": {"cell": {"a": 4.022, "b": 14.984, "c": 4.685}, "sites": [["Sr", "4i", 0, 0.1283, 0], ["Sn", "2c", 0.5, 0, 0.5], ["Ge", "4j", 0, 0.3, 0.5]], "relaxed_in": "r²SCAN", "before_relaxation": {"source": "a guess, made by putting other elements into another crystal's structure, and relaxing or resizing it with learned potentials", "space_group": "Cmmm", "cell": {"a": 4.03, "b": 14.923, "c": 4.644}, "sites": [["Sr", "4i", 0, 0.1273, 0], ["Sn", "2c", 0.5, 0, 0.5], ["Ge", "4j", 0, 0.2993, 0.5]]}}, "repeats": [{"of": "relaxation and ground state", "report": ["VASP relaxed Sr₂SnGe₂ again in r²SCAN, from our DFT code's structure but with its own starting spins, with VASP's own PAW files and energies of the elements. Our DFT code's values are in brackets.", "It has space group Cmmm, with a = 4.027 Å (4.022 Å), b = 14.967 Å (14.984 Å), c = 4.682 Å (4.685 Å), and no atom shifted by more than 0.003 Å within the cell.", "Formation energy: −0.629 eV per atom (−0.626).", "Volume: 28.22 Å³ per atom (28.23).", "Gap: 0.00 eV (0.00)."], "run_times": {"this_calculation": ["The learned potential PET-OMat, finite-difference Hessian to precondition DFT's relaxation, 2 runs (5 atoms): 8 to 9 s each on 4 vCPUs (AMD EPYC)."]}}], "notes_on_the_results": {"notes": ["Learned potentials relaxed some other structures of this formula and put them higher, and DFT didn't calculate them, so one may still be lower. The nearest is in space group P4/mbm, and is estimated to lie about 15 meV per atom higher.", "The relaxed crystal is itself among the listed phases, one built by analogy with a form of Sr₂PbGe₂.", "No lower state came from starting with parallel or opposed spins."]}, "run_times": {"relaxation_and_ground_state": ["The learned potential PET-MAD, first guess at the structure, which DFT may not use (5 atoms): 16 s on 4 vCPUs (AMD EPYC).", "Our DFT code, r²SCAN single point, 11 runs: from 5 s (5 atoms, 240 k-points, light settings) to 21 s (10 atoms, 108 k-points, spin-polarised, light settings) on 4 vCPUs (AMD EPYC), summing to 2.1 min.", "Our DFT code, r²SCAN single point, 2 runs (10 atoms, 144 k-points, spin-polarised, light settings): 10 to 11 s each on 16 vCPUs (AMD EPYC).", "Our DFT code, r²SCAN relaxation (5 atoms, 280 k-points, 5 steps): 16 s on 4 vCPUs (AMD EPYC).", "Our DFT code, r²SCAN relaxation (5 atoms, 672 k-points, 5 steps): 15 s on 16 vCPUs (AMD EPYC).", "Our DFT code, r²SCAN single point with band energies (5 atoms, 336 k-points, bands at 284 k-points): 5 s on 16 vCPUs (AMD EPYC).", "Our DFT code, r²SCAN single point with density of states (5 atoms, 120 k-points, 960-point k-mesh for the density of states): 11 s on 4 vCPUs (AMD EPYC).", "Our DFT code, r²SCAN+SOC single point with density of states (5 atoms, 120 k-points, 960-point k-mesh for the density of states): 18 s on 16 vCPUs (AMD EPYC).", "Together these used 27 vCPU-minutes."]}}